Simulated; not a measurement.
{"series": "Ions by the loss of NH2 from GeF₄₋ₙ(NH2)ₙ, in the gas", "what_changes": "the number of F ligands that NH2 replaces, n", "about": "These values are gathered from the members' own records, and the series may have further members that aren't given here. A pair of members is compared in the methods that have both. The methods disagree on it if two put it in opposite orders, each by more than any stated margin, and it's otherwise too close to tell if one is within that margin. Signs are counted likewise. A percentage is null where the mean size is within the margin. Agreement between methods doesn't show that they're right.", "quantities": [{"quantity": "the threshold at 0 K of dissociative attachment, with the electron on what is lost, in eV", "methods_and_checks": ["A threshold is the least energy that an electron has to bring for the parts at rest, with no barrier or resonance calculated, and a negative one means that the step gives out energy. Single points in PySCF, in a triple-zeta basis with diffuse functions (quadruple zeta for CCSD(T)), on ωB97X-D3(BJ) structures, with a shared spin–orbit shift and, unless the value is vertical, zero-point energy. A member may never have been made. Each ion has the lowest form that any start reached. Other isomers weren't searched for, and may lie lower. Thresholds of attachment aren't checked against measurements."], "members": [{"member": "e⁻ + GeF3(NH2) → GeF3 + NH2⁻", "ωB97M-V": 3.15, "PBE0-D3(BJ)": 3.19, "r²SCAN-D4": 3.07, "B2GP-PLYP-D3(BJ)": 3.22, "CCSD(T)": 3.27}, {"member": "e⁻ + GeF2(NH2)2 → GeF2(NH2) + NH2⁻", "ωB97M-V": 3.12, "PBE0-D3(BJ)": 3.13, "r²SCAN-D4": 2.98, "B2GP-PLYP-D3(BJ)": 3.17, "CCSD(T)": 3.21}, {"member": "e⁻ + GeF(NH2)3 → GeF(NH2)2 + NH2⁻", "ωB97M-V": 3.12, "PBE0-D3(BJ)": 3.12, "r²SCAN-D4": 2.97, "B2GP-PLYP-D3(BJ)": 3.15, "CCSD(T)": 3.17}, {"member": "e⁻ + Ge(NH2)4 → Ge(NH2)3 + NH2⁻", "ωB97M-V": 3.09, "PBE0-D3(BJ)": 3.07, "r²SCAN-D4": 2.92, "B2GP-PLYP-D3(BJ)": 3.12, "CCSD(T)": 3.14}], "agreement": {"margin": 0.05, "all methods": {"on_each_member's_sign": {"agree": 4, "disagree": 0}, "on_each_pair's_order": {"agree": 1, "disagree": 0, "too_close_to_tell": 5}}, "PBE0-D3(BJ) against ωB97M-V": {"on_each_member's_sign": {"agree": 4, "disagree": 0}, "on_each_pair's_order": {"agree": 1, "disagree": 0, "too_close_to_tell": 5}, "mean_difference": 0.0075, "mean_absolute_difference_as_percent_of_the_mean_size": 0.6, "mean_absolute_difference_in_changes_between_members_as_percent_of_their_mean_size": null}, "r²SCAN-D4 against ωB97M-V": {"on_each_member's_sign": {"agree": 4, "disagree": 0}, "on_each_pair's_order": {"agree": 1, "disagree": 0, "too_close_to_tell": 5}, "mean_difference": -0.135, "mean_absolute_difference_as_percent_of_the_mean_size": 4.3, "mean_absolute_difference_in_changes_between_members_as_percent_of_their_mean_size": null}, "B2GP-PLYP-D3(BJ) against ωB97M-V": {"on_each_member's_sign": {"agree": 4, "disagree": 0}, "on_each_pair's_order": {"agree": 1, "disagree": 0, "too_close_to_tell": 5}, "mean_difference": 0.045, "mean_absolute_difference_as_percent_of_the_mean_size": 1.4, "mean_absolute_difference_in_changes_between_members_as_percent_of_their_mean_size": null}, "CCSD(T) against ωB97M-V": {"on_each_member's_sign": {"agree": 4, "disagree": 0}, "on_each_pair's_order": {"agree": 1, "disagree": 0, "too_close_to_tell": 5}, "mean_difference": 0.0775, "mean_absolute_difference_as_percent_of_the_mean_size": 2.5, "mean_absolute_difference_in_changes_between_members_as_percent_of_their_mean_size": null}}}, {"quantity": "the threshold at 0 K of dissociative ionisation, in eV", "methods_and_checks": ["A threshold is the least energy that an electron has to bring for the parts at rest, with no barrier or resonance calculated, and a negative one means that the step gives out energy. Single points in PySCF, in a triple-zeta basis with diffuse functions (quadruple zeta for CCSD(T)), on ωB97X-D3(BJ) structures, with a shared spin–orbit shift and, unless the value is vertical, zero-point energy. A member may never have been made. Each ion has the lowest form that any start reached. Other isomers weren't searched for, and may lie lower. The check that follows covers only the members that are marked as within it. On 16 measured thresholds of dissociative ionisation (of halomethanes, three hydrides and three carbonyls), ωB97M-V is off by a mean of 0.25 eV (2.1%), which passes the limit of 3% that was set beforehand, as do its trends."], "members": [{"member": "e⁻ + GeF3(NH2) → GeF3⁺ + NH2 + 2 e⁻", "ωB97M-V": 13.94, "PBE0-D3(BJ)": 13.88, "r²SCAN-D4": 13.8, "B2GP-PLYP-D3(BJ)": 13.95, "CCSD(T)": 14.02}, {"member": "e⁻ + GeF2(NH2)2 → GeF2(NH2)⁺ + NH2 + 2 e⁻", "ωB97M-V": 12.28, "PBE0-D3(BJ)": 12.2, "r²SCAN-D4": 12.13, "B2GP-PLYP-D3(BJ)": 12.27, "CCSD(T)": 12.34}, {"member": "e⁻ + GeF(NH2)3 → GeF(NH2)2⁺ + NH2 + 2 e⁻", "ωB97M-V": 10.87, "PBE0-D3(BJ)": 10.78, "r²SCAN-D4": 10.72, "B2GP-PLYP-D3(BJ)": 10.85, "CCSD(T)": 10.94}, {"member": "e⁻ + Ge(NH2)4 → Ge(NH2)3⁺ + NH2 + 2 e⁻", "ωB97M-V": 9.79, "PBE0-D3(BJ)": 9.69, "r²SCAN-D4": 9.66, "B2GP-PLYP-D3(BJ)": 9.77, "CCSD(T)": 9.88}], "agreement": {"margin": 0.05, "all methods": {"on_each_member's_sign": {"agree": 4, "disagree": 0}, "on_each_pair's_order": {"agree": 6, "disagree": 0}}, "PBE0-D3(BJ) against ωB97M-V": {"on_each_member's_sign": {"agree": 4, "disagree": 0}, "on_each_pair's_order": {"agree": 6, "disagree": 0}, "mean_difference": -0.0825, "mean_absolute_difference_as_percent_of_the_mean_size": 0.7, "mean_absolute_difference_in_changes_between_members_as_percent_of_their_mean_size": 0.9}, "r²SCAN-D4 against ωB97M-V": {"on_each_member's_sign": {"agree": 4, "disagree": 0}, "on_each_pair's_order": {"agree": 6, "disagree": 0}, "mean_difference": -0.142, "mean_absolute_difference_as_percent_of_the_mean_size": 1.2, "mean_absolute_difference_in_changes_between_members_as_percent_of_their_mean_size": 0.5}, "B2GP-PLYP-D3(BJ) against ωB97M-V": {"on_each_member's_sign": {"agree": 4, "disagree": 0}, "on_each_pair's_order": {"agree": 6, "disagree": 0}, "mean_difference": -0.01, "mean_absolute_difference_as_percent_of_the_mean_size": 0.1, "mean_absolute_difference_in_changes_between_members_as_percent_of_their_mean_size": 0.7}, "CCSD(T) against ωB97M-V": {"on_each_member's_sign": {"agree": 4, "disagree": 0}, "on_each_pair's_order": {"agree": 6, "disagree": 0}, "mean_difference": 0.075, "mean_absolute_difference_as_percent_of_the_mean_size": 0.6, "mean_absolute_difference_in_changes_between_members_as_percent_of_their_mean_size": 0.7}}}, {"quantity": "the threshold at 0 K of dissociative attachment, with the electron on what remains, in eV", "methods_and_checks": ["A threshold is the least energy that an electron has to bring for the parts at rest, with no barrier or resonance calculated, and a negative one means that the step gives out energy. Single points in PySCF, in a triple-zeta basis with diffuse functions (quadruple zeta for CCSD(T)), on ωB97X-D3(BJ) structures, with a shared spin–orbit shift and, unless the value is vertical, zero-point energy. A member may never have been made. Each ion has the lowest form that any start reached. Other isomers weren't searched for, and may lie lower. Thresholds of attachment aren't checked against measurements."], "members": [{"member": "e⁻ + GeF3(NH2) → GeF3⁻ + NH2", "ωB97M-V": 0.01, "PBE0-D3(BJ)": 0.07, "r²SCAN-D4": -0.01, "B2GP-PLYP-D3(BJ)": 0.13, "CCSD(T)": 0.22}, {"member": "e⁻ + GeF2(NH2)2 → GeF2(NH2)⁻ + NH2", "ωB97M-V": 0.94, "PBE0-D3(BJ)": 0.99, "r²SCAN-D4": 0.88, "B2GP-PLYP-D3(BJ)": 1.04, "CCSD(T)": 1.1}, {"member": "e⁻ + GeF(NH2)3 → GeF(NH2)2⁻ + NH2", "ωB97M-V": 1.6, "PBE0-D3(BJ)": 1.64, "r²SCAN-D4": 1.5, "B2GP-PLYP-D3(BJ)": 1.68, "CCSD(T)": 1.71}, {"member": "e⁻ + Ge(NH2)4 → Ge(NH2)3⁻ + NH2", "ωB97M-V": 2.23, "PBE0-D3(BJ)": 2.23, "r²SCAN-D4": 2.1, "B2GP-PLYP-D3(BJ)": 2.3, "CCSD(T)": 2.3}], "agreement": {"margin": 0.05, "all methods": {"on_each_member's_sign": {"agree": 3, "disagree": 0, "too_close_to_tell": 1}, "on_each_pair's_order": {"agree": 6, "disagree": 0}}, "PBE0-D3(BJ) against ωB97M-V": {"on_each_member's_sign": {"agree": 3, "disagree": 0, "too_close_to_tell": 1}, "on_each_pair's_order": {"agree": 6, "disagree": 0}, "mean_difference": 0.0375, "mean_absolute_difference_as_percent_of_the_mean_size": 3.1, "mean_absolute_difference_in_changes_between_members_as_percent_of_their_mean_size": 2.6}, "r²SCAN-D4 against ωB97M-V": {"on_each_member's_sign": {"agree": 3, "disagree": 0, "too_close_to_tell": 1}, "on_each_pair's_order": {"agree": 6, "disagree": 0}, "mean_difference": -0.0775, "mean_absolute_difference_as_percent_of_the_mean_size": 6.5, "mean_absolute_difference_in_changes_between_members_as_percent_of_their_mean_size": 5.1}, "B2GP-PLYP-D3(BJ) against ωB97M-V": {"on_each_member's_sign": {"agree": 3, "disagree": 0, "too_close_to_tell": 1}, "on_each_pair's_order": {"agree": 6, "disagree": 0}, "mean_difference": 0.0925, "mean_absolute_difference_as_percent_of_the_mean_size": 7.7, "mean_absolute_difference_in_changes_between_members_as_percent_of_their_mean_size": 2.3}, "CCSD(T) against ωB97M-V": {"on_each_member's_sign": {"agree": 3, "disagree": 0, "too_close_to_tell": 1}, "on_each_pair's_order": {"agree": 6, "disagree": 0}, "mean_difference": 0.137, "mean_absolute_difference_as_percent_of_the_mean_size": 11.5, "mean_absolute_difference_in_changes_between_members_as_percent_of_their_mean_size": 6.4}}}]}